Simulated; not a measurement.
{"formula": "AgPt2Te3", "space_group": "P-3m1", "property": "plasma frequency and Fermi velocity", "method": {"name": "r²SCAN", "program": "The DFT code and BoltzTraP2 26.3.1", "known_error": "In our tests on 28 metals, its plasma frequencies missed the measured ones by 13% in the median and were mostly too high, most of all in the magnets Fe and FeSn, at 1.7 and 2.6 times the measured."}, "notes": ["BoltzTraP2 interpolated the bands from 1539 irreducible k-points. The sums over the Fermi surface are at 300 K, without spin–orbit coupling. The plasma frequency is Drude's, unscreened. All electrons are taken to have one mean free path λ, which isn't calculated. Correlations that make electrons heavier are left out.", "The remaining notes are on the crystal's structure and ground state.", "r²SCAN puts Cu's and Ag's filled d levels too high, so such a compound's gap is typically 0.6 to 1.1 eV too narrow, and can close."], "caution": "Some of these results are doubtful; see the notes after them.", "values": {"plasma_frequency_eV": 1.26, "rms_fermi_velocity_1e5_m_per_s": 3.08, "resistivity_times_mean_free_path_1e-16_ohm_m2": 124, "lowest_plasma_frequency_eV": 1.07, "highest_plasma_frequency_eV": 1.34, "resistivity_times_mean_free_path_along_best_axis_1e-16_ohm_m2": 116, "resistivity_times_mean_free_path_along_worst_axis_1e-16_ohm_m2": 146}, "structure": {"cell": {"a": 7.964, "c": 5.371}, "sites": [["Ag", "2d", "1/3", "2/3", 0.3173], ["Pt", "1a", 0, 0, 0], ["Pt", "3e", 0.5, 0, 0], ["Te", "6i", 0.174, 0.826, 0.7532]], "relaxed_in": "r²SCAN", "starting_structure": "a calculated one from the Alexandria database"}, "ground_state": {"method": "r²SCAN", "program": "dft", "energy_above_hull_meV_per_atom": 23, "magnetic_order": "none"}, "notes_on_the_results": {"notes": ["The plasma frequency is 1.34 eV in the ab plane and 1.07 along c, with a root mean square of 1.26. On their own k-mesh, these sums have 0.16 states per eV and atom at the Fermi level.", "The resistivity times λ is 116 × 10⁻¹⁶ Ω m² in the ab plane and 146 along c, with a harmonic mean of 124.", "In this method it has few carriers, whose number rests on a slight overlap of the bands, so these figures are only rough.", "The remaining notes are on the crystal's structure and ground state.", "Spin–orbit coupling takes the ground state's density of states at the Fermi level from 0.15 to 0.18 per eV per atom."]}, "run_times": {"this_property": ["r²SCAN single point with band energies, 10 runs (12 atoms, 180 k-points): from 11 s (bands at 37 k-points) to 52 s (bands at 320 k-points) on 16 vCPUs, summing to 5.1 min.", "BoltzTraP2, band interpolation and Boltzmann transport, 5 runs (12 atoms, 5 bands): from 3 s (37 irreducible k-points) to 14 s (1,539 irreducible k-points) on 4 vCPUs (Intel Xeon), summing to 28 s.", "Together these used 84 vCPU-minutes."]}}